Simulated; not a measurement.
{"formula": "BaSO3", "space_group": "Pm", "property": "elastic stiffness", "method": {"name": "r²SCAN, from the stresses under strains of about 1% with the atoms relaxed, at 0 K", "program": "dft", "known_error": "In our tests of r²SCAN on semiconductors and insulators without moments, the bulk modulus was typically 6% from the measured one (167 crystals), and the shear modulus 4%, mostly too high (57)."}, "notes": ["The constants are the independent ones, in Voigt's notation, with x along a and y in the plane of a and b.", "The first three moduli are a polycrystal's, as Hill's means of Reuss's and Voigt's bounds, and they give the sound speeds and the Debye temperature. The hydrostatic bulk modulus is a single crystal's, in the limit of zero pressure. The minimum conductivity is Cahill's estimate of what vibrations alone would carry in the same solid fully disordered, at high temperature, and isn't the crystal's.", "An elastically stable crystal can still have unstable vibrations.", "The remaining notes are on the crystal's structure and ground state.", "The gap in r²SCAN is typically 20 to 30% too narrow, by our tests."], "caution": "Some of these results are doubtful; see the notes after them.", "values": {"bulk_modulus_GPa": 52.2, "shear_modulus_GPa": 17.9, "young_modulus_GPa": 48.3, "poisson_ratio": 0.35, "elastically_stable": true, "elastic_constants_GPa": {"C11": 102, "C12": 48.1, "C13": 23.4, "C22": 102, "C23": 27.5, "C33": 86.4, "C44": 21.3, "C55": 3.9, "C66": 31.3, "C15": 1.1, "C25": 2.5, "C35": 4.7, "C46": 1.5}, "density_g_per_cm3": 4.33, "hydrostatic_bulk_modulus_GPa": 50.2, "bulk_modulus_bounds_GPa": [50.2, 54.2], "shear_modulus_bounds_GPa": [11.8, 24.0], "universal_anisotropy_index": 5.2, "bulk_over_shear_modulus": 2.91, "young_moduli_along_x_y_z_GPa": [77.3, 75.5, 73.4], "linear_compressibilities_along_x_y_z_per_TPa": [5.45, 5.11, 9.35], "longitudinal_sound_speed_km_per_s": 4.19, "transverse_sound_speed_km_per_s": 2.04, "mean_sound_speed_km_per_s": 2.29, "debye_temperature_K": 266, "minimum_lattice_thermal_conductivity_W_per_m_K": 0.7}, "measured": ["Measured on BaSO3 (P21/m): density 4.44 g/cm³.", "Measured on BaSO3 (P21/m): density 4.43 g/cm³."], "structure": {"cell": {"a": 4.662, "b": 5.49, "c": 6.842, "beta": 107.72}, "sites": [["Ba", "1a", 0, 0, 0], ["Ba", "1b", 0.3023, 0.5, 0.5545], ["S", "1a", 0.7249, 0, 0.4558], ["S", "1b", 0.5004, 0.5, 0.0907], ["O", "1a", 0.3807, 0, 0.4061], ["O", "1b", 0.1924, 0.5, 0.1302], ["O", "2c", 0.4853, 0.279, 0.9504], ["O", "2c", 0.8289, 0.2204, 0.598]], "relaxed_in": "r²SCAN", "starting_structure": "a calculated one from the Alexandria database"}, "ground_state": {"method": "r²SCAN", "program": "dft", "energy_above_hull_meV_per_atom": 100, "magnetic_order": "none"}, "notes_on_the_results": {"notes": ["The crystal is so anisotropic that its polycrystal's shear modulus, and what follows from that, is only a rough guide.", "The remaining notes are on the crystal's structure and ground state.", "Another structure of this formula, one from the Materials Project in space group P2_1/m, lies 14 meV per atom below the crystal."]}, "run_times": {"this_property": ["r²SCAN relaxation in a fixed cell for the elastic constants, 9 runs (10 atoms, 120 k-points): from 7 s (1 step) to 21 s (7 steps) on 16 vCPUs (AMD EPYC), summing to 2.3 min."]}}